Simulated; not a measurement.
{"formula": "GeSi3", "space_group": "P-4m2", "property": "point defect", "of": {"defect": "Al on Ge's site"}, "method": {"name": "DD-RSH-CAM supercell at one k-point, with the atoms relaxed from where r²SCAN left them after a search in PBEsol, and corrected for its size, with r²SCAN's changes of energy in a larger supercell of 96 atoms", "program": "VASP 6.6.1, with our DFT code for the band gap and the permittivities, and pydefect 0.10.1 for the correction", "known_error": "Four deep acceptors' levels were 0.4 to 1.2 eV deeper than measured; those tests had no larger supercell and no relaxation in the hybrid."}, "notes": ["Charges from +1 to −1 were calculated, in a supercell of 48 atoms whose images lie 10.3 Å apart. There, at one mean-value k-point, away from Γ, VASP relaxed six defect structures with PBEsol, and then, with r²SCAN, the best at each charge that the defect held. A relaxation stops, often at its first step in the second functional, once it is predicted to gain under 4 meV more in the first or 8 meV in the second, and that gain is counted. One that runs out of steps may have up to 50 meV left. The size correction (after Kumagai and Oba) uses a static permittivity of 12.3.", "Only the nearest neighbours are listed, so longer bonds may be left out."], "caution": "Some of these results are doubtful; see the notes after them.", "structure": {"cell": {"a": 3.885, "c": 5.493}, "sites": [["Ge", "1a", 0, 0, 0], ["Si", "1c", 0.5, 0.5, 0.5], ["Si", "2g", 0, 0.5, 0.2549]], "relaxed_in": "r²SCAN", "starting_structure": "an ordered model of a disordered alloy, made by putting other elements into a structure from the Materials Project or the Crystallography Open Database and relaxing it with the learned potential PET-OMat"}, "values": {"host_band_gap_eV": 0.89, "stable_charges": [0, -1], "transition_levels": [{"charges": "0/-1", "above_valence_band_eV": null, "below_conduction_band_eV": null}]}, "ground_state": {"method": "r²SCAN", "program": "our DFT code", "energy_above_hull_meV_per_atom": 8, "magnetic_order": "none"}, "notes_on_the_results": {"notes": ["VASP then relaxed the perfect cell and two of the defect's structures in DD-RSH-CAM, on the same lattice. The perfect cell's atoms moved by up to 0.01 Å, which gained 0.01 eV, and the defect's structures were given the same moves beforehand. The valence-band top is the perfect cell's highest level, moved by r²SCAN's step from its k-point to the true top. The gap of 0.89 eV is DD-RSH-CAM's by our DFT code on r²SCAN's structure, plus the 0.01 eV by which relaxing widened it at the cell's k-point. DD-RSH-CAM's share of exact exchange falls from 100% at short range to 8% at long range, which is the inverse of the crystal's electronic permittivity, and is half way between at 0.4 Å.", "A carrier is widely spread in the hybrid. In so small a cell its exchange with itself and the size correction then make its level too deep, so that isn't settled. In our tests such acceptors came out 0.15 to 0.35 eV deeper than measured.", "With r²SCAN, VASP also relaxed the states that are stable or nearly so in a larger supercell, of 96 atoms whose images lie 13.5 Å apart, and corrected them likewise. That changed their energies by −0.02 eV at −1. DD-RSH-CAM wasn't run in that cell, and its energies at those charges are given the same changes.", "As the Fermi level rises through the gap, the defect's charge goes from 0 to −1. (0/−1) isn't settled, and came out 0.24 eV above the valence-band top and 0.65 eV below the conduction-band bottom. No positive state was found to be stable in the gap.", "Counting from the valence-band top, the study from r²SCAN's energies, in HSE06's gap of 0.9 eV, has (0/−1) shallow, about 0.027 eV from the valence-band top by a hydrogen-like model.", "At a charge of −1, it has 4 Si at 2.41 Å, where Ge had 4 Si at 2.39 Å. At a charge of 0, with one unpaired electron and 43% of the atoms' spin on four Si, three Ge and one Al, it has 4 Si at 2.41 to 2.45 Å, where Ge had 4 Si at 2.39 Å.", "The defect's own relaxation in DD-RSH-CAM gained 0.01 eV at 0 and 0.00 eV at −1. At a charge of 0 a carrier has a wide orbital, which in so small a cell gains up to 0.16 eV too much by exchange with itself, so it may be bound that much less.", "The following capture's numbers are only for information, and aren't settled, since its level isn't. At a charge of 0 the defect can capture an electron from the conduction-band bottom, which frees 0.65 eV. The atoms then move, by 0.6 amu^½ Å in mass-weighted distance, and give 0.06 eV to phonons, so the emission peaks at 0.59 eV. They relax too little within the cell for the phonons' energy to be told from noise, but by a classical estimate the band is 0.14 eV wide at half its height at 300 K. As it came, that energy is 51 meV, for a Huang–Rhys factor of 1.3, which is only for information. The two states' parabolas cross 1.3 eV up, which is the classical barrier to capture without light. Any error in DD-RSH-CAM's gap passes into these energies.", "The remaining notes are on the crystal's structure and ground state.", "At its size, the gap in r²SCAN is typically 20 to 40% too narrow, by our tests, and can be under half the real one."]}, "run_times": {"this_property": ["Our DFT code, r²SCAN DFPT permittivity and Born charges with their ground state (4 atoms, 256 k-points, 1,372-point k-mesh for the density and further k-points of its own for the field's response): 26 s on 4 vCPUs (AMD EPYC).", "Our DFT code, RPA@r²SCAN dielectric matrix at one q-point with its ground state (4 atoms, 4 k-points, 744 empty bands, 150 eV screening cutoff): 4 s on 4 vCPUs (AMD EPYC).", "Our DFT code, DD-RSH-CAM single point (4 atoms, 245 k-points): 15 s on 16 vCPUs (AMD EPYC).", "Our DFT code, DD-RSH-CAM's screened stand-in single point with band energies (4 atoms, 245 k-points, bands at 4 k-points): 34 s on 16 vCPUs (AMD EPYC).", "Our DFT code, r²SCAN single point (4 atoms, 108 k-points): 3 s on 4 vCPUs (AMD EPYC).", "Our DFT code, HSE06 single point with band energies (4 atoms, 245 k-points, bands at 4 k-points): 32 s on 16 vCPUs (AMD EPYC).", "Our DFT code, r²SCAN single point with band energies (4 atoms, 216 k-points, bands at 4 k-points): 5 s on 4 vCPUs (AMD EPYC).", "Our DFT code, r²SCAN DFPT Γ-point phonons, permittivity and Born charges with their ground state (4 atoms, 256 k-points, 1,372-point k-mesh for the density and further k-points of its own for the field's response): 28 s on 4 vCPUs (AMD EPYC).", "pydefect, finite-size charge corrections, 9 runs: 2 to 3 s each on 4 vCPUs (AMD EPYC), summing to 19 s.", "Its runs, timed or not, include those on the perfect crystal, and the semilocal search for the defect's structures."]}}